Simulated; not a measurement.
{"formula": "YbPt3", "space_group": "Pm-3m", "property": "magnetic moments under pressure", "method": {"name": "r²SCAN, from cells of slightly less and more volume with the shape and atoms relaxed, at 0 K", "program": "dft", "known_error": "In our tests of r²SCAN on three strongly magnetic metals, the net moment's fall with pressure was within 12% of the measured one in two of them, but three times too small in YFe₂, and in 29 crystals whose d ln m/d ln V was 1 or more, another meta-GGA found no magnetic order in half, and typically differed by a factor of two in the rest."}, "notes": ["The values leave out spin–orbit coupling.", "The remaining notes are on the crystal's structure and ground state.", "A real form can lie above another if it is made at high pressure or temperature. DFT can also misrank two forms, as r²SCAN puts rutile above anatase, and hcp Co above bcc.", "r²SCAN binds trivalent Yb too weakly, by about 0.6 eV for each Yb atom beyond its usual error, and divalent YbCl₂ by 0.4, in our tests against measurement. It also puts Yb's filled 4f levels too high, which narrows the gap of a compound of divalent Yb or closes it.", "r²SCAN can give a metal moments that are too large, or that the real one lacks, and can choose the wrong order."], "caution": "Some of these results are doubtful; see the notes after them.", "values": {"log_moment_slope_with_log_volume": -0.45, "hydrostatic_bulk_modulus_GPa": 185}, "structure": {"cell": {"a": 4.069}, "sites": [["Yb", "1a", 0, 0, 0], ["Pt", "3c", 0, 0.5, 0.5]], "relaxed_in": "r²SCAN", "starting_structure": "a measured one from the Crystallography Open Database"}, "ground_state": {"method": "r²SCAN", "program": "dft", "energy_above_hull_meV_per_atom": 41, "magnetic_order": "antiferromagnetic"}, "notes_on_the_results": {"notes": ["With 2% less and more volume (steps of 0.02 in ln V), and the shape and atoms relaxed, in the same magnetic order, the pressure changes by +3.89 and −3.50 GPa, which is a bulk modulus of 185 GPa.", "The integral of the spin density's size, which is 0.16 μB per atom, changes by +0.87% when squeezed and by −0.94% when stretched, so d ln m/d ln V is −0.45.", "Its elastic constants didn't settle whether the structure is mechanically stable, and these results are for it with its symmetry kept.", "The remaining notes are on the crystal's structure and ground state.", "The crystal lies 41 meV per atom above another structure of this formula, one built by analogy in space group R-3m."]}, "run_times": {"this_property": ["r²SCAN relaxation in a fixed cell, 7 runs (8 atoms, 648 k-points, spin-polarised, 1 step): 29 to 59 s each on 16 vCPUs (AMD EPYC), summing to 4.5 min."]}}